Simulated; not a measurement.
{"formula": "CaYCuTe3", "space_group": "P2_1/m", "property": "relaxed structure and formation energy", "method": {"name": "r²SCAN+rVV10", "program": "dft", "known_error": "On compounds with a large volume per atom in our tests, it missed measured formation enthalpies by 0.06 eV per atom and volumes by 1.7% on average. Its competing phases and elements may have used any of our builds. Put on one zero, their energies agreed within 0.13 meV per atom in nine of ten, but about one magnetic run in fifty ended in another state."}, "notes": ["A learned potential took the relaxation's first steps, and DFT finished it. No distortion of lower symmetry was looked for, except any that an order of spins or orbitals brings, so the crystal may be unstable against one.", "The values with spin–orbit coupling rest on a further run, with no atom moved. All the others leave it out.", "The hull is built from a list of measured and predicted phases of these elements, in the same method. Most of those were relaxed by a learned potential and then loosely by DFT, which in a few left the potential's cell as it was.", "In our tests the cohesive energies of 22 transition metals missed by 0.4 eV per atom on average, and a compound carries its elements' errors in proportion.", "A label such as Te1 counts that element's sites, in the structure's order.", "Our list of phases has no other structure of this formula, so none was compared.", "r²SCAN+rVV10 puts Cu's and Ag's filled d levels too high, so such a compound's gap is typically 0.6 to 1.1 eV too narrow, and can close."], "caution": "Some of these results are doubtful; see the notes after them.", "values": {"formation_energy_eV_per_atom": -1.342, "energy_above_hull_meV_per_atom": 18, "cohesive_energy_eV_per_atom": 4.38, "band_gap_eV": 0.58, "gap_is_direct": false, "least_direct_gap_eV": 0.62, "density_g_per_cm3": 5.49, "volume_Å3_per_atom": 29.01, "magnetic_order": "none", "formation_energy_with_spin_orbit_eV_per_atom": -1.333, "band_gap_with_spin_orbit_eV": 0.49, "least_direct_gap_with_spin_orbit_eV": 0.52, "dimensions_of_bonding": 3, "is_polar": false, "nearest_neighbours_Å": {"Cu–Te": 2.67, "Y–Te": 3.01, "Ca–Te": 3.17}, "neighbours": {"Ca": "6 Te (2 at 3.17, 2 at 3.19 and 2 at 3.21 Å) and 1 Cu at 3.40 Å [CaTe₆ trigonal prism]", "Y": "6 Te at 3.01 to 3.13 Å [YTe₆ octahedron, angles 87 to 93°]", "Cu": "4 Te (2 at 2.67 and 2 at 2.69 Å), 2 Cu at 2.76 Å and 1 Ca at 3.40 Å [CuTe₄ tetrahedron, angles 99 to 118°]", "Te1": "1 Cu at 2.67 Å, 2 Y at 3.02 Å and 2 Ca at 3.17 Å", "Te2": "3 Y (2 at 3.06 and 1 at 3.13 Å) and 2 Ca at 3.21 Å", "Te3": "3 Cu (1 at 2.67 and 2 at 2.69 Å), 1 Y at 3.01 Å and 2 Ca at 3.19 Å"}, "shortest_distances_of_other_pairs_Å": {"Y–Cu": 3.6}, "lowest_mixture_of_other_formulas": [{"formula": "Y2Te3", "space_group": "Fddd", "share_of_atoms": 0.417, "formation_energy_eV_per_atom": -1.685, "structure_is_from": "the Materials Project"}, {"formula": "CaTe", "space_group": "Fm-3m", "share_of_atoms": 0.333, "formation_energy_eV_per_atom": -1.927, "structure_is_from": "the Materials Project"}, {"formula": "Cu7Te4", "space_group": "P-3m1", "share_of_atoms": 0.229, "formation_energy_eV_per_atom": -0.071, "structure_is_from": "OQMD"}, {"formula": "Cu", "share_of_atoms": 0.021}], "energy_above_that_mixture_meV_per_atom": 18}, "structure": {"cell": {"a": 8.533, "b": 4.222, "c": 9.896, "beta": 102.46}, "sites": [["Ca", "2e", 0.1953, 0.25, 0.2737], ["Y", "2e", 0.6775, 0.25, 0.1677], ["Cu", "2e", 0.073, 0.25, 0.579], ["Te", "2e", 0.0748, 0.25, 0.8493], ["Te", "2e", 0.5844, 0.25, 0.8435], ["Te", "2e", 0.7567, 0.25, 0.4793]], "relaxed_in": "r²SCAN+rVV10", "before_relaxation": {"source": "a calculated one from the Alexandria database", "space_group": "P2_1/m", "cell": {"a": 8.608, "b": 4.25, "c": 9.993, "beta": 102.44}, "sites": [["Ca", "2e", 0.1922, 0.25, 0.2738], ["Y", "2e", 0.676, 0.25, 0.1693], ["Cu", "2e", 0.0747, 0.25, 0.5811], ["Te", "2e", 0.0769, 0.25, 0.8504], ["Te", "2e", 0.5862, 0.25, 0.8452], ["Te", "2e", 0.7568, 0.25, 0.4802]]}}, "notes_on_the_results": {"notes": ["With a gap as narrow as this crystal's, r²SCAN+rVV10 can put the wrong valley lowest, as it does in Ge.", "Through its 6 Te, Ca shares faces with 2 Ca, edges with 2 Y and 3 Cu, and corners with 8 Y and 2 Cu. Through its 6 Te, Y shares edges with 2 Ca, 4 Y and 2 Cu, and corners with 8 Ca and 1 Cu. Through its 4 Te, Cu shares edges with 3 Ca, 2 Y and 2 Cu, and corners with 2 Ca, 1 Y and 2 Cu (Cu–Te–Cu 103°).", "The formation energy is relative to fcc Ca, hcp Y (ferromagnetic in r²SCAN+rVV10, unlike the real metal; the moments lower that metal by about 40 meV per Y atom), fcc Cu and trigonal Te.", "No moments survive from a start with parallel spins.", "The band gap is indirect, from Γ to the zone-boundary point k = (0, 0, 0.5). The least direct gap lies at Γ. Here k is in the reciprocal axes of the conventional cell."]}, "run_times": {"relaxation_and_ground_state": ["The learned potential PET-MAD, first guess at the structure, which DFT may not use (12 atoms): 18 s on 4 vCPUs (AMD EPYC).", "r²SCAN+rVV10 single point, 2 runs (12 atoms): 12 s (36 k-points) and 22 s (30 k-points, spin-polarised) on 4 vCPUs (AMD EPYC).", "r²SCAN+rVV10 single point, 2 runs (12 atoms): 10 s (120 k-points) and 21 s (144 k-points) on 16 vCPUs (AMD EPYC).", "r²SCAN+rVV10 relaxation (12 atoms, 60 k-points, 6 steps): 19 s on 16 vCPUs (AMD EPYC).", "r²SCAN+rVV10 single point with band energies, 2 runs (12 atoms, 72 k-points): 8 s (bands at 11 k-points) and 18 s (bands at 120 k-points) on 16 vCPUs (AMD EPYC).", "r²SCAN+rVV10+SOC single point with band energies (12 atoms, 36 k-points, bands at 13 k-points): 20 s on 16 vCPUs (AMD EPYC).", "Together these used 29 vCPU-minutes."]}}